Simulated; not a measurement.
{"formula": "Zn2MoO4(SeO3)", "space_group": "P2_1", "property": "lattice thermal conductivity", "of": {"temperature_K": 300}, "method": {"name": "the phonons' Boltzmann equation with three-phonon, four-phonon and isotope scattering, and wave-like tunnelling between branches, on forces from r²SCAN", "program": "The DFT code, phono3py 4.13 and FourPhonon 1.3, with our own scripts for the force constants", "known_error": "In our test of r²SCAN near 300 K on 7 crystals with such strongly damped phonons, it was typically a factor of 1.4 from the measured value, and mostly too low."}, "notes": ["The conductivity is a mean over directions, for the perfect lattice as it is at 0 K, whether or not that survives to this temperature.", "The force constants were fitted to the forces in 142 randomly displaced supercells, with Born charges found by perturbation theory with r²SCAN.", "The strongest bonds set the cubic forces' share, which says little of a loosely held atom.", "The carriers' medians are weighted by the heat that each mode carries, and that of the free path needn't be the product of the other two. These medians follow whichever modes still carry the heat, so more scattering can raise them.", "Branches are counted from the lowest at each wavevector.", "The phonons' mesh has 315 wavevectors, and a listed mode's share of the heat is that of all its equivalent wavevectors together. The modes nearest Γ also stand for the longer waves that the mesh misses, so their shares, and those of the lowest frequencies, depend on the mesh. The four-phonon rates are sampled at random, so the lifetime and share of a mode that is scattered mostly that way can be far off.", "Tunnelling between branches is in the conductivity, and is left out of the shares of the heat and of the medians.", "An element's sites are numbered in the order in which the structure lists them.", "Wavevectors q are in the reciprocal axes of the conventional cell.", "The remaining notes are on the crystal's structure and ground state.", "In a wide-gap oxide of Ti, V, Nb, Ta, Mo or W, the gap in r²SCAN is typically 0 to 15% below the measured edge of absorption, by our tests."], "caution": "Some of these results are doubtful; see the notes after them.", "structure": {"cell": {"a": 5.146, "b": 8.321, "c": 7.228, "beta": 98.66}, "sites": [["Zn", "2a", 0.0345, 0, 0.2726], ["Zn", "2a", 0.4394, 0.1767, 0.9853], ["Mo", "2a", 0.4272, 0.665, 0.4836], ["Se", "2a", 0.0391, 0.8783, 0.8854], ["O", "2a", 0.1664, 0.3426, 0.9512], ["O", "2a", 0.2043, 0.6993, 0.8799], ["O", "2a", 0.2206, 0.514, 0.5517], ["O", "2a", 0.2522, 0.846, 0.4498], ["O", "2a", 0.2594, 0.9773, 0.0489], ["O", "2a", 0.2946, 0.1869, 0.338], ["O", "2a", 0.478, 0.109, 0.7327]], "relaxed_in": "r²SCAN", "starting_structure": "a measured one from the Crystallography Open Database"}, "values": {"conductivity_W_per_m_K": 1.2, "conductivity_by_axis_W_per_m_K": {"a": 1.4, "b": 1.1, "c": 1.1}, "isotopically_pure_conductivity_W_per_m_K": 1.2, "conductivity_in_100_nm_grains_W_per_m_K": 1.1, "conductivity_by_axis_within_one_100_nm_grain_W_per_m_K": {"a": 1.2, "b": 0.96, "c": 0.97}, "frequency_below_which_heat_is_carried_in_100_nm_grains_cm-1": {"50%": 40, "90%": 189}, "percent_of_heat_by_the_lowest_three_branches_in_100_nm_grains": 66, "lattice_thermal_diffusivity_mm2_per_s": 0.53, "isochoric_heat_capacity_MJ_per_m3_K": 2.27, "heat_carriers": {"median_free_path_nm": 13, "median_speed_km_per_s": 2.1, "median_lifetime_ps": 4.9, "percent_of_heat_capacity_that_carries_half_the_heat": 0.53}, "frequency_below_which_heat_is_carried_cm-1": {"50%": 36, "90%": 159}, "percent_of_heat_by_frequency_cm-1": {"0 to 50": 69, "50 to 100": 16, "100 to 150": 5, "150 to 200": 3, "200 to 250": 1, "250 to 300": 1, "300 to 350": 1, "over 350": 5}, "percent_of_heat_by_branch": {"1": 26, "2": 26, "3": 19, "4": 2, "5": 2, "6": 3, "7 to 66": 21}, "modes_that_carry_the_most_heat": [{"branch": 3, "at": "q = (1/9, 0, 0)", "equivalent_wavevectors": 2, "frequency_cm-1": 35, "speed_km_per_s": 4.5, "lifetime_ps": 11, "percent_of_heat": 4.2}, {"branch": 1, "at": "q = (0, 1/5, 0)", "equivalent_wavevectors": 2, "frequency_cm-1": 18, "speed_km_per_s": 2.2, "lifetime_ps": 32, "percent_of_heat": 3.5}, {"branch": 3, "at": "q = (0, 0, 1/7)", "equivalent_wavevectors": 2, "frequency_cm-1": 26, "speed_km_per_s": 3.9, "lifetime_ps": 13, "percent_of_heat": 3.3}, {"branch": 2, "at": "q = (1/9, 0, 0)", "equivalent_wavevectors": 2, "frequency_cm-1": 17, "speed_km_per_s": 2.3, "lifetime_ps": 28, "percent_of_heat": 2.9}, {"branch": 3, "at": "q = (1/9, 1/5, 0)", "equivalent_wavevectors": 4, "frequency_cm-1": 45, "speed_km_per_s": 3.7, "lifetime_ps": 4.8, "percent_of_heat": 2.3}, {"branch": 2, "at": "q = (0, 1/5, 1/7)", "equivalent_wavevectors": 4, "frequency_cm-1": 23, "speed_km_per_s": 2.2, "lifetime_ps": 14, "percent_of_heat": 2.3}, {"branch": 1, "at": "q = (0, 0, 1/7)", "equivalent_wavevectors": 2, "frequency_cm-1": 11, "speed_km_per_s": 2.3, "lifetime_ps": 26, "percent_of_heat": 2.3}, {"branch": 2, "at": "q = (1/9, 0, −1/7)", "equivalent_wavevectors": 2, "frequency_cm-1": 21, "speed_km_per_s": 2.3, "lifetime_ps": 23, "percent_of_heat": 2.2}], "heat_capacity_weighted_anharmonic_linewidth_percent_of_frequency": 5.1, "cubic_forces_at_classical_thermal_displacements_percent_of_harmonic": 15, "four_phonon_percent_of_heat_carrying_phonons_scattering": 23, "tunnelling_percent_of_conductivity": 32}, "ground_state": {"method": "r²SCAN", "program": "dft", "energy_above_hull_meV_per_atom": 0, "magnetic_order": "none"}, "notes_on_the_results": {"notes": ["The conductivity would be 23% higher without four-phonon scattering, and unchanged in the relaxation-time approximation.", "Our own correction for the longest sound waves, which phono3py's mesh samples poorly, gives 12% of the conductivity.", "The grains' walls are taken to scatter every phonon. The conductivity in grains includes 0.39 W/(m K) of tunnelling, which was calculated again with the walls' scattering added to the modes' widths. The values by axis within one grain include tunnelling.", "Tunnelling isn't calculated again for the mean values without four-phonon scattering and with one isotope of each element, but is held at 0.39 W/(m K).", "By the fitted force constants, the lowest optical mode at Γ is 64 cm⁻¹, with 35% of its kinetic energy on O, 30% on Mo, 19% on Se and 16% on Zn; and the lowest mode of the waves that double the cell, at q = (0, 0, 1/2), is 33 cm⁻¹, with 34% of its kinetic energy on O (12% on O6), 32% on Mo and 30% on Zn (15% on Zn2 and 15% on Zn1). Under 40 cm⁻¹ the fit can be off by tens of cm⁻¹, and can hide a weak instability. A mode can be low because its atoms are heavy, so these shares needn't show which atom is held most loosely.", "At 300 K its phonons are strongly damped. Heat then also shifts their frequencies, which is left out, and can change the value by a third or more.", "A separate calculation of its harmonic spectrum, by frozen waves, found no imaginary mode at its own wavevectors."]}, "run_times": {"this_property": ["Drawing of randomly displaced supercells: 5 s on 4 vCPUs (AMD EPYC).", "r²SCAN single point, 116 runs: from 11 s (66 atoms, 6 k-points) to 43 s (110 atoms, 2×2×2 k-mesh) on 16 vCPUs (AMD EPYC), summing to 35 min.", "r²SCAN single point, 30 runs: from 22 s (66 atoms, 4 k-points) to 32 s (88 atoms, 2 k-points) on 4 vCPUs, summing to 14 min.", "r²SCAN DFPT permittivity and Born charges with their ground state (22 atoms, 36 k-points, further k-points of its own for the field's response): 12 s on 16 vCPUs (AMD EPYC).", "phono3py and FourPhonon, phonon Boltzmann transport with three-phonon scattering and randomly sampled four-phonon processes, after a fit of force constants to given forces (22 atoms, 315 three-phonon q-points): 19 min on 16 vCPUs (AMD EPYC).", "Together these used 15 vCPU-hours."]}}